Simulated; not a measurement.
{"formula": "Pd2PtCu9", "space_group": "P4/mmm", "property": "relaxed structure and formation energy", "method": {"name": "r²SCAN", "program": "dft", "known_error": "On alloys and other crystals with few anions or none in our tests, it missed measured formation enthalpies by 0.05 eV per atom and volumes by 1.5% on average. Its competing phases and elements may have used any of our builds. Put on one zero, their energies agreed within 0.13 meV per atom in nine of ten, but about one magnetic run in fifty ended in another state."}, "notes": ["A learned potential took the relaxation's first steps, and DFT finished it. No distortion of lower symmetry was looked for, except any that an order of spins or orbitals brings, so the crystal may be unstable against one.", "The values with spin–orbit coupling rest on a further run, with no atom moved. All the others leave it out.", "The hull is built from a list of measured and predicted phases of these elements, in the same method. Most of those were relaxed by a learned potential and then loosely by DFT, which in a few left the potential's cell as it was.", "In our tests the cohesive energies of 22 transition metals missed by 0.4 eV per atom on average, and a compound carries its elements' errors in proportion.", "The states at the Fermi level are averaged over about 0.1 eV.", "A label such as Cu1 counts that element's sites, in the structure's order.", "The formation energy is relative to fcc Pd (ferromagnetic in r²SCAN, unlike the real metal; the moments lower that metal by about 10 meV per Pd atom), fcc Pt and fcc Cu.", "Our list of phases has no other structure of this formula, so none was compared."], "values": {"formation_energy_eV_per_atom": -0.119, "energy_above_hull_meV_per_atom": 2, "cohesive_energy_eV_per_atom": 4.2, "band_gap_eV": 0.0, "states_at_fermi_level_per_eV_per_atom": 0.38, "unenhanced_sommerfeld_coefficient_mJ_per_K2_per_mol_of_atoms": 0.9, "density_g_per_cm3": 10.91, "volume_Å3_per_atom": 12.42, "magnetic_order": "none", "formation_energy_with_spin_orbit_eV_per_atom": -0.115, "band_gap_with_spin_orbit_eV": 0.0, "states_at_fermi_level_with_spin_orbit_per_eV_per_atom": 0.39, "dimensions_of_bonding": 3, "is_polar": false, "nearest_neighbours_Å": {"Cu–Cu": 2.59, "Pd–Cu": 2.6, "Pt–Cu": 2.6}, "neighbours": {"Pd": "12 Cu at 2.60 Å [cuboctahedron]", "Pt": "12 Cu at 2.60 Å [cuboctahedron]", "Cu1": "4 Pt at 2.60 Å and 8 Cu at 2.60 Å [cuboctahedron]", "Cu2": "8 Cu (4 at 2.59 and 4 at 2.60 Å) and 4 Pd at 2.60 Å [cuboctahedron]", "Cu3": "8 Cu (4 at 2.59 and 4 at 2.60 Å) and 4 Pd at 2.60 Å [cuboctahedron]", "Cu4": "2 Pd at 2.60 Å, 8 Cu at 2.60 Å and 2 Pt at 2.60 Å [cuboctahedron]"}, "shortest_distances_of_other_pairs_Å": {"Pd–Pd": 3.67, "Pt–Pt": 3.68, "Pd–Pt": 3.68}, "lowest_mixture_of_other_formulas": [{"formula": "PdCu3", "space_group": "P4/mmm", "share_of_atoms": 0.667, "formation_energy_eV_per_atom": -0.102, "structure_is_from": "the Materials Project"}, {"formula": "PtCu3", "space_group": "P4/mmm", "share_of_atoms": 0.333, "formation_energy_eV_per_atom": -0.16, "structure_is_by_analogy": true}], "energy_above_that_mixture_meV_per_atom": 2}, "structure": {"cell": {"a": 3.678, "c": 11.023}, "sites": [["Pd", "2g", 0, 0, 0.3337], ["Pt", "1a", 0, 0, 0], ["Cu", "1c", 0.5, 0.5, 0], ["Cu", "2e", 0, 0.5, 0.5], ["Cu", "2h", 0.5, 0.5, 0.334], ["Cu", "4i", 0, 0.5, 0.1671]], "relaxed_in": "r²SCAN", "before_relaxation": {"source": "a calculated one from the Alexandria database", "space_group": "P4/mmm", "cell": {"a": 3.723, "c": 11.167}, "sites": [["Pd", "2g", 0, 0, 0.3335], ["Pt", "1a", 0, 0, 0], ["Cu", "1c", 0.5, 0.5, 0], ["Cu", "2e", 0, 0.5, 0.5], ["Cu", "2h", 0.5, 0.5, 0.3338], ["Cu", "4i", 0, 0.5, 0.1666]]}}, "notes_on_the_results": {"notes": ["The relaxed crystal is itself among the listed phases, one from Alexandria.", "No lower state came from starting with parallel spins."]}, "run_times": {"relaxation_and_ground_state": ["The learned potential PET-MAD, first guess at the structure, which DFT may not use (12 atoms): 14 s on 4 vCPUs (AMD EPYC).", "r²SCAN single point, 5 runs (12 atoms): from 16 s (64 k-points, spin-polarised) to 34 s (588 k-points) on 4 vCPUs (Intel Xeon), summing to 1.9 min.", "r²SCAN relaxation, 2 runs (12 atoms): 7 s (588 k-points, 4 steps) and 14 s (256 k-points, 5 steps) on 16 vCPUs.", "r²SCAN single point with band energies (12 atoms, 288 k-points, bands at 149 k-points): 7 s on 16 vCPUs (AMD EPYC).", "r²SCAN single point with density of states (12 atoms, 128 k-points, 1,024-point k-mesh for the density of states): 33 s on 4 vCPUs (Intel Xeon).", "r²SCAN+SOC single point with density of states (12 atoms, 128 k-points, 1,024-point k-mesh for the density of states): 31 s on 16 vCPUs (Intel Xeon).", "Together these used 27 vCPU-minutes."]}}